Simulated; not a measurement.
{"formula": "Ba2ZnSnS5", "space_group": "Cmc2_1", "property": "effective masses", "method": {"name": "r²SCAN+rVV10 without spin–orbit coupling or phonons, as the bare bands' conductivity masses, averaged over each edge's carriers at 300 K", "program": "The DFT code and BoltzTraP2 26.3.1", "known_error": "In our tests against HSE06 with spin–orbit coupling, r²SCAN's mean masses were 8% off for the electrons of 12 semiconductors and 13% off for the holes of nine, which were mostly too light."}, "notes": ["A carrier's mass is the harmonic mean over directions.", "The distance to the next band is the least at one k-point, among the states within 0.1 eV of the edge."], "caution": "The crystal's structure or ground state is in some doubt; see the notes after the results.", "structure": {"cell": {"a": 4.01, "b": 18.021, "c": 12.552}, "sites": [["Ba", "4a", 0, 0.1121, 0], ["Ba", "4a", 0, 0.1271, 0.3843], ["Zn", "4a", 0, 0.4369, 0.2547], ["Sn", "4a", 0, 0.2123, 0.6725], ["S", "4a", 0, 0.07, 0.6557], ["S", "4a", 0, 0.2846, 0.0367], ["S", "4a", 0, 0.305, 0.3137], ["S", "4a", 0, 0.3488, 0.6899], ["S", "4a", 0, 0.5003, 0.4094]], "relaxed_in": "r²SCAN+rVV10", "starting_structure": "a calculated one from the Alexandria database"}, "values": {"electron_mass_mₑ": 0.35, "electron_masses_by_direction_mₑ": {"along a": 0.27, "along b": 0.35, "along c": 0.49}, "electron_density_of_states_mass_mₑ": 0.34, "effective_density_of_conduction_states_at_300_K_per_cm3": 4.9e+18, "conduction_bottom_at": "Γ", "distance_to_the_next_conduction_band_eV": 0.44, "hole_mass_mₑ": 1.1, "hole_masses_by_direction_mₑ": {"along c": 0.74, "along a": 1.3, "along b": 2.0}, "hole_density_of_states_mass_mₑ": 1.2, "effective_density_of_valence_states_at_300_K_per_cm3": 3.2e+19, "valence_top_at": "Γ", "distance_to_the_next_valence_band_eV": 0.01}, "ground_state": {"method": "r²SCAN+rVV10", "program": "dft", "energy_above_hull_meV_per_atom": 49, "magnetic_order": "none"}, "notes_on_the_results": {"notes": ["The remaining notes are on the crystal's structure and ground state.", "At its size, the gap in r²SCAN+rVV10 is typically 20 to 40% too narrow, by our tests, and can be under half the real one."]}, "run_times": {"this_property": ["r²SCAN+rVV10 single point with band energies, 6 runs (18 atoms, 80 k-points): from 21 s (bands at 28 k-points) to 66 s (bands at 320 k-points) on 16 vCPUs (AMD EPYC), summing to 4.0 min.", "BoltzTraP2, band interpolation and Boltzmann transport (18 atoms, 6 bands, 348 irreducible k-points): 11 s on 4 vCPUs (AMD EPYC).", "Together these used 65 vCPU-minutes."]}}